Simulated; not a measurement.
{"formula": "TlMnCl3", "space_group": "Pm-3m", "property": "relaxed structure and ground state", "method": {"name": "vdW-DF-cx", "program": "VASP 6.6.1", "in_general": "The crystal is relaxed with density functional theory in VASP, a plane-wave PAW code, using vdW-DF-cx, a nonlocal van der Waals functional, with spin. DFT starts from a learned potential's guess (PET-MAD or PET-OMat) where that lies near the starting structure, and from the starting structure too where the guess goes far. A few collinear magnetic orders are tried wherever a moment survives, and the relaxation keeps the starting symmetry unless such an order lowers it. All this is at 0 K, for perfectly ordered crystals, without zero-point energy, spin–orbit coupling or a Hubbard U. VASP gives the energies, forces and stresses, and our own optimiser moves the atoms and the cell, with the stress corrected for the finite cutoff.", "caveats": ["Spin–orbit coupling, which is left out, may narrow this gap. In our tests on 202 insulators with thallium, pooled over methods from PBE and r²SCAN to hybrids and G₀W₀, it took 0.15 eV off the gap in the median, and up to 1.0.", "This functional's exchange is a GGA's, which makes a magnetic insulator's gap far too narrow, or closes it. In our test rev-vdW-DF2 gave NiCl₂ 1.0 eV, where HSE06 gave 4.2."]}, "notes": ["This functional's exchange is a GGA's, which makes a magnetic insulator's gap far too narrow, or closes it. In our test rev-vdW-DF2 gave NiCl₂ 1.0 eV, where HSE06 gave 4.2."], "values": {"volume_Å3_per_atom": 24.13, "density_g_per_cm3": 5.03, "formation_energy_eV_per_atom": -1.179, "band_gap_eV": 2.4, "least_direct_gap_eV": 2.4, "magnetic_order": "antiferromagnetic", "net_spin_moment_μB_per_formula_unit": 0.0, "largest_atomic_spin_moment_μB": 4.2}, "structure": {"cell": {"a": 4.942}, "sites": [["Tl", "1a", 0, 0, 0], ["Mn", "1b", 0.5, 0.5, 0.5], ["Cl", "3c", 0, 0.5, 0.5]], "relaxed_in": "vdW-DF-cx", "starting_structure": "a calculated one from the Materials Project", "before_relaxation": {"space_group": "Pm-3m", "cell": {"a": 5.069}, "sites": [["Tl", "1a", 0, 0, 0], ["Mn", "1b", 0.5, 0.5, 0.5], ["Cl", "3c", 0, 0.5, 0.5]]}}, "notes_on_the_results": {"notes": ["Relaxed TlMnCl₃: space group Pm-3m, 5 atoms in the primitive cell, 24.13 Å³ per atom, 5.03 g/cm³", "Neighbours: Tl has 12 Cl at 3.49 Å [TlCl₁₂ cuboctahedron]. Mn has 6 Cl at 2.47 Å [MnCl₆ octahedron]. Cl has 2 Mn at 2.47 Å (180° apart) and 4 Tl at 3.49 Å.", "Formation energy: −1.179 eV per atom, from hcp Tl (space group P6_3/mmc), antiferromagnetic fcc Mn (space group Fm-3m, not its usual form) and Cl₂ molecules.", "Magnetism: antiferromagnetic, with no net moment. Spins are opposed in all of the Mn–Mn pairs at 4.94 Å and in none at 6.99 Å. The spins form alternating (111) layers, 2.9 Å apart. The pairs that Cl bridges at over 140° are Mn–Cl–Mn at 4.94 Å (180°), all opposed. The moments within atomic spheres, whose radii are about 0.4 of each atom's shortest bond and so grow with it, are Mn ±4.20 μB.", "This is the lowest state found from four collinear starts. On the structure relaxed from parallel spins, rougher runs with fewer k-points give the states these energies in meV per Mn, by the share of Mn–Mn pairs that are opposed: this order (all at 4.98 Å), −119; 2/3 at 4.98 Å, −88; 1/3 at 4.98 Å, −48; parallel, 0. With each relaxed and with the full k-points, this state lies 126 meV per Mn below parallel spins.", "Band gap (vdW-DF-cx): 2.40 eV, direct. That is in the zone of the magnetic cell, which is twice as large as the crystal's primitive cell and folds its bands. Spin–orbit coupling, which is left out, may narrow this gap. In our tests on 202 insulators with thallium, pooled over methods from PBE and r²SCAN to hybrids and G₀W₀, it took 0.15 eV off the gap in the median, and up to 1.0."]}, "run_times": {"this_calculation": ["The learned potential PET-OMat, first guess at the structure, which DFT may not use (5 atoms): 7 s on 4 vCPUs (AMD EPYC).", "VASP, vdW-DF-cx single point, 5 runs (spin-polarised, light settings): from 20 s (5 atoms, 32 k-points) to 48 s (10 atoms, 16 k-points) on 16 vCPUs, summing to 2.9 min.", "The learned potential PET-OMat, finite-difference Hessian to precondition DFT's relaxation, 5 runs: from 8 s to 10 s (both of those: 5 atoms) on 4 vCPUs (AMD EPYC), summing to 44 s.", "VASP, vdW-DF-cx relaxation, 5 runs (spin-polarised): from 79 s (5 atoms, 54 k-points, 4 steps) to 3.8 min (10 atoms, 5×5×5 k-mesh, 3 steps) on 16 vCPUs, summing to 11 min.", "VASP, vdW-DF-cx single point with band energies (10 atoms, 5×5×5 k-mesh, bands at 24 k-points, spin-polarised): 2.7 min on 16 vCPUs (AMD EPYC).", "Together these used 4.4 vCPU-hours."]}}